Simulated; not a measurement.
{"series": "TaCl5* + H* → TaCl4* + HCl*, on the clean faces of conductors", "what_changes": "the face", "about": "These values are gathered from the members' own records, and the series may have further members that aren't given here. A pair of members is compared in the methods that have both. The methods disagree on it if two put it in opposite orders, each by more than any stated margin, and it's otherwise too close to tell if one is within that margin. Signs are counted likewise. A percentage is null where the mean size is within the margin. Agreement between methods doesn't show that they're right.", "quantities": [{"quantity": "the reaction's energy, in eV", "methods_and_checks": ["Plane-wave PAW DFT. rev-vdW-DF2 made the structures and vibrations, from starts that learned potentials proposed, and r²SCAN+rVV10, optB88-vdW and RPBE are single points on those structures. optB88-vdW is close kin to rev-vdW-DF2, so their agreement shows little, and RPBE has no dispersion, so it binds large fragments too weakly. A star marks what is adsorbed. Each fragment is alone in its cell on a clean face, where a film that grows is crowded and rough. Energies are electronic, with no zero-point energy unless they say so. Against 9 binding energies of H, O and small molecules on Ru, Rh and Ir, derived from measurements, the mean absolute error was 0.33 eV (29% of the mean size) in rev-vdW-DF2, 0.49 (43%) in r²SCAN+rVV10, 0.33 (29%) in optB88-vdW and 0.29 (25%) in RPBE. In rev-vdW-DF2, all of them were too strong. RPBE's error is mostly that of NH₃ and two alkanes, which it binds too weakly or not at all. In rev-vdW-DF2, 7 differences between them of over 0.2 eV (0.61 on average) were 25% off, and 100% had the right sign. So rev-vdW-DF2 missed our pass mark (0.2 eV and 25%, with differences under 50% off and 85% right in sign). Trends between faces are barely tested. No measured case had a halogen, a precursor or a large ligand, or was on Mo or a compound. In all 26 whole reactions that were checked against tabulated enthalpies (of metal halides, carbonyls and RuO₄), all four methods put the way from the gaseous precursor to the film too far uphill, by a mean 1.6 to 1.9 eV a molecule (47% to 57% of the mean size). Their spread doesn't show this error, and how it's shared among the steps is unknown."], "members": [{"member": "Al₃Ta(110)", "note": "TaCl4* had the program's warning on its electronic state: unconfirmed state.", "rev-vdW-DF2": 0.32, "r²SCAN+rVV10": 0.46, "optB88-vdW": 0.41, "RPBE": 0.2}, {"member": "TaSi₂(10-12)", "rev-vdW-DF2": 1.04, "r²SCAN+rVV10": 1.17, "optB88-vdW": 1.04, "RPBE": 0.71}]}, {"quantity": "the barrier, as the rise from the reactants to the highest of them, the top and the products, in eV"}]}